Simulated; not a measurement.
{"formula": "K2AuAsI6", "space_group": "R3", "property": "electric field gradients and quadrupole couplings", "method": {"name": "r²SCAN+rVV10", "program": "dft", "known_error": "These runs use's own PAW data, which differ from the ground state's."}, "notes": ["The gradients are for atoms at rest. Vzz is the tensor's principal value of largest size. A coupling is the size of eQVzz/h, for the isotope's tabulated quadrupole moment Q (Stone, IAEA, INDC(NDS)-0833, 2021). A site's number counts its element's sites in the structure's order.", "Spin–orbit coupling is left out, which can move the gradients at and beside Au and I. In our tests it moved some heavy elements' by next to nothing, and Bi's in Bi₂Se₃ by over half.", "The remaining notes are on the crystal's structure and ground state.", "In our tests on compounds of Rh, Ir, Pd, Pt or Au with oxygen or a halogen, the gap in r²SCAN+rVV10 was typically 30 to 50% narrower than HSE06's, which may itself be too wide.", "With spin–orbit coupling a gap in r²SCAN+rVV10 is usually too narrow, so it needn't be nearer the real one than the gap without."], "caution": "The crystal's structure or ground state is in some doubt; see the notes after the results.", "structure": {"cell": {"a": 8.267, "c": 19.526}, "sites": [["K", "3a", 0, 0, 0], ["K", "3a", 0, 0, 0.4774], ["Au", "3a", 0, 0, 0.182], ["As", "3a", 0, 0, 0.7494], ["I", "9b", 0.0271, 0.6055, 0.5178], ["I", "9b", 0.0982, 0.3524, 0.343]], "relaxed_in": "r²SCAN+rVV10", "starting_structure": "a calculated one from the Alexandria database"}, "values": {"sites": {"K1": {"Vzz_1e21_V_per_m2": 0.59, "asymmetry": 0.0, "isotope": "39K", "quadrupole_coupling_size_MHz": 0.865, "highest_NQR_line_MHz": 0.432}, "K2": {"Vzz_1e21_V_per_m2": 0.85, "asymmetry": 0.0, "isotope": "39K", "quadrupole_coupling_size_MHz": 1.23, "highest_NQR_line_MHz": 0.616}, "Au": {"Vzz_1e21_V_per_m2": 44.8, "asymmetry": 0.0, "Vzz_axis": "along c", "isotope": "197Au", "quadrupole_coupling_size_MHz": 592, "highest_NQR_line_MHz": 296}, "As": {"Vzz_1e21_V_per_m2": -1.99, "asymmetry": 0.0, "isotope": "75As", "quadrupole_coupling_size_MHz": 15.0, "highest_NQR_line_MHz": 7.5}, "I1": {"Vzz_1e21_V_per_m2": 41.3, "asymmetry": 0.55, "isotope": "127I", "quadrupole_coupling_size_MHz": 687, "highest_NQR_line_MHz": 196}, "I2": {"Vzz_1e21_V_per_m2": 63.8, "asymmetry": 0.02, "isotope": "127I", "quadrupole_coupling_size_MHz": 1062, "highest_NQR_line_MHz": 319}}}, "ground_state": {"method": "r²SCAN+rVV10", "program": "dft", "energy_above_hull_meV_per_atom": 55, "magnetic_order": "none"}, "notes_on_the_results": {"notes": ["By Löwdin's projections in the DFT code, Au's d orbitals hold 9.85 electrons, and dxy + dx²−y² − (dxz + dyz)/2 − dz² is +0.02, with z along the axis of Vzz. These counts move charge from anions to cations, so they compare only between sites with like neighbours, and to about 0.03 electron. A positive imbalance makes Vzz more positive, but uneven p orbitals, which aren't counted, often outweigh it.", "The gradient at Au is less sure than the known error says. Those of linear gold(I) were 11 to 38% too small, and those of square-planar gold(III) up to 1.9 mm/s off, most of all where the measured one is near zero.", "The remaining notes are on the crystal's structure and ground state.", "The crystal's relaxation moved far from the starting structure."]}, "run_times": {"this_property": ["r²SCAN+rVV10 single point with electric field gradients (10 atoms, 5×5×5 k-mesh): 49 s on 4 vCPUs (Intel Xeon).", "r²SCAN+rVV10 single point (10 atoms, 5×5×5 k-mesh): 83 s on 4 vCPUs (Intel Xeon).", "Together these used 8.8 vCPU-minutes."]}}